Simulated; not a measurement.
{"formula": "Mg2Ga", "space_group": "P-62c", "property": "phonon-limited electrical resistivity", "method": {"name": "Harmonic phonons and their coupling to the electrons by linear response in r²SCAN, without spin–orbit coupling, and then the Boltzmann equation, whose result our own script scales to the converged plasma energy", "program": "dft", "known_error": "In our tests it gave 0.35 to 1.6 times the measured resistivities of 37 compounds, and typically 0.85 times."}, "notes": ["The mesh of phonons stands for a supercell 14 Å wide. The electrons' smearing of 0.4 eV, with which the phonons were calculated, can hide a weak charge-density wave. For the sums over the Fermi surface, the phonons and their coupling were interpolated onto a much denser mesh.", "The resistivity that is given without an axis is the inverse of the conductivity's mean over directions, the mean free path is a mean too, and the plasma energy a root mean square.", "In our tests on 20 superconductors, λ in r²SCAN was typically 1.5 times the value inferred from experiment."], "values": {"resistivity_300K_microohm_cm": 31, "resistivity_by_axis_300K_microohm_cm": {"a": 34, "c": 27}, "resistivity_rise_300K_percent_per_K": 0.35, "resistivity_77K_microohm_cm": 6.0, "resistivity_of_8nm_wire_along_best_of_three_axes_300K_microohm_cm": 38, "current_weighted_mean_free_path_300K_nm": 7.1, "drude_lifetime_300K_fs": 8.7, "electronic_thermal_conductivity_by_wiedemann_franz_300K_W_per_m_K": 23, "plasma_energy_eV": 4.2, "plasma_energy_by_axis_eV": {"a": 3.8, "c": 5.0}, "root_mean_square_fermi_speed_1e6_m_per_s": 0.67, "states_of_both_spins_at_fermi_level_per_eV_per_atom": 0.29, "electron_phonon_coupling_lambda": 0.46, "transport_electron_phonon_coupling": 0.52, "phonon_energy_below_which_half_of_the_transport_coupling_lies_meV": 11, "phonon_energy_below_which_half_of_the_resistivity_at_77K_lies_meV": 7.9}, "structure": {"cell": {"a": 7.718, "c": 6.869}, "sites": [["Mg", "6g", 0.2777, 0, 0], ["Mg", "6h", 0.0219, 0.6269, 0.25], ["Ga", "2b", 0, 0, 0.25], ["Ga", "4f", "1/3", "2/3", 0.5347]], "relaxed_in": "r²SCAN", "starting_structure": "a measured one from the Crystallography Open Database"}, "ground_state": {"method": "r²SCAN", "program": "dft", "energy_above_hull_meV_per_atom": 0, "magnetic_order": "none"}, "notes_on_the_results": {"notes": ["In μΩ cm, the resistivity is 1207 times the transport coupling, λ_tr, over the square of the plasma energy in eV, times 0.97 for how fully 300 K excites the phonons, and times 0.93 for the rest: the current favours the states that scatter least, and the bands change within kT of the Fermi level. The rise with temperature and the value at 77 K are by Ziman's formula, which at 77 K lay 10 to 80% above the full Boltzmann equation in our tests.", "The wire is a square one along c, the best of three directions at right angles, whose walls scatter every electron diffusely. Wires in other directions may differ: in our two tests on cubic metals, they gave up to 7% more in NiAl, and about twice as much in ReO₃.", "The mean free path isn't scaled to the converged plasma energy, and its convergence with the mesh for the Fermi surface wasn't checked. With an eighth of the points on the mesh for the Fermi surface, the resistivity comes out 5% lower, and changes by up to 10% along single directions, and the wire's differs by 9%. That is usually mostly the coarser mesh's own error, and no error bar. The full mesh's density of states is within 3% of the converged one. The phonons' own mesh wasn't refined."]}, "run_times": {"this_property": ["r²SCAN single point (18 atoms, 36 k-points): 18 s on 4 vCPUs (Intel Xeon).", "r²SCAN single point (18 atoms, 392 k-points): 12 s on 16 vCPUs (AMD EPYC).", "r²SCAN relaxation (18 atoms, 150 k-points, 5 steps): 14 s on 16 vCPUs (AMD EPYC).", "r²SCAN DFPT electron–phonon coupling with its ground state, Boltzmann resistivity and Eliashberg equations (18 atoms, 4×4×4 k-mesh, 2×2×2 q-mesh, 12×12×12 fine k- and q-mesh): 23 min on 60 vCPUs (Intel Xeon).", "Together these used 23 vCPU-hours."]}}